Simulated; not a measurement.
{"formula": "Ba2Mg2B2TeO10", "space_group": "Cmce", "property": "phonon spectrum", "method": {"name": "harmonic phonons by finite displacements in r²SCAN", "program": "The DFT code for the forces and phonopy 4.13 for the interpolation, with our own scripts for the force constants and sums", "known_error": "In our tests of r²SCAN on insulators without moments, the highest optical frequency at Γ, without any longitudinal shift, was typically 1.3% from the measured one (91 crystals) and the entropy at 298 K 1.2% (62), with nine in ten within about 6 and 4%, but one soft polar mode was 30% too low."}, "notes": ["The force constants are from frozen waves at 6 distinct wavevectors, on a superlattice that is at least 12 Å across.", "The LO–TO splitting is from Born charges and ε∞ found by perturbation theory with r²SCAN.", "The optical frequencies at Γ are without the shift of the longitudinal modes.", "The sums over the modes are given whether or not the crystal survives to each temperature, and leave out anharmonicity and thermal expansion.", "An instability between the calculated wavevectors could be missed, as could a weak one to a uniform strain.", "The Debye temperature is that of a Debye spectrum with the same mean frequency, and can lie far from the usual one, which rests on the sound waves.", "The dispersion's lines are in the reciprocal axes of the conventional cell, and run from Γ up to the wave that doubles the primitive cell. A point with * is interpolated, which is least sure for the lowest branches, and can make a real mode imaginary. At ζ = 0 the longitudinal modes have their shift for that direction. Only the lowest and the highest modes are listed, and … stands for the rest.", "Wavevectors q are in the reciprocal axes of the conventional cell. After ≡ comes the shortest equivalent one.", "The values leave out spin–orbit coupling.", "The remaining notes are on the crystal's structure and ground state.", "The gap in r²SCAN is typically 20 to 30% too narrow, by our tests."], "values": {"has_imaginary_modes": false, "highest_frequency_cm-1": 1421, "optical_frequencies_at_gamma_cm-1": [52, 65, 67, 70, 101, 102, 103, 105, 105, 110, 114, 115, 129, 132, 135, 142, 142, 146, 147, 154, 189, 196, 201, 212, 215, 220, 221, 225, 231, 234, 238, 261, 269, 273, 283, 283, 296, 300, 304, 305, 312, 321, 328, 335, 335, 340, 347, 348, 348, 351, 352, 355, 372, 377, 382, 388, 402, 403, 404, 406, 407, 412, 419, 440, 455, 465, 466, 595, 603, 627, 631, 631, 634, 638, 639, 640, 641, 652, 657, 659, 672, 672, 689, 728, 728, 765, 765, 943, 945, 959, 961, 1193, 1229, 1245, 1275, 1343, 1345, 1350, 1350], "highest_longitudinal_frequency_at_gamma_cm-1": 1405, "frequencies_at_zone_boundary_cm-1": {"q = (0, 0, 1/2)": [27, 27, 50, 50, 72, 72, 82, 82, 104, 104, 106, 106, 110, 110, 114, 114, 126, 126, 135, 135, 152, 152, 175, 175, 199, 199, 219, 219, 224, 224, 228, 228, 239, 239, 266, 266, 279, 279, 295, 295, 297, 297, 314, 314, 334, 334, 335, 335, 347, 347, 350, 350, 356, 356, 358, 358, 391, 391, 398, 398, 403, 403, 408, 408, 422, 422, 458, 458, 480, 480, 599, 599, 629, 629, 632, 632, 638, 638, 644, 644, 654, 654, 671, 671, 684, 684, 728, 728, 765, 765, 947, 947, 960, 960, 1236, 1236, 1281, 1281, 1345, 1345, 1350, 1350], "q = (1, 0, 0) ≡ (0, 1, 0)": [52, 71, 74, 78, 81, 82, 95, 100, 100, 110, 112, 113, 114, 120, 132, 133, 134, 140, 145, 150, 153, 158, 194, 198, 215, 219, 222, 224, 226, 231, 232, 236, 238, 251, 253, 262, 285, 286, 298, 301, 307, 310, 315, 322, 322, 327, 330, 336, 337, 339, 341, 351, 353, 357, 364, 371, 371, 375, 376, 393, 394, 397, 399, 408, 414, 426, 455, 474, 482, 484, 595, 600, 625, 629, 634, 636, 636, 644, 651, 654, 656, 656, 667, 674, 675, 682, 728, 729, 766, 767, 951, 954, 960, 962, 1198, 1211, 1221, 1226, 1315, 1315, 1415, 1421], "q = (1, 0, 1/2) ≡ (0, 1, 1/2)": [60, 60, 76, 76, 81, 81, 101, 101, 105, 105, 112, 112, 119, 119, 123, 123, 144, 144, 147, 147, 155, 155, 196, 196, 217, 217, 222, 222, 230, 230, 240, 240, 245, 245, 256, 256, 271, 271, 305, 305, 312, 312, 315, 315, 333, 333, 334, 334, 338, 338, 347, 347, 357, 357, 360, 360, 368, 368, 388, 388, 392, 392, 411, 411, 419, 419, 464, 464, 484, 484, 598, 598, 629, 629, 632, 632, 639, 639, 653, 653, 655, 655, 674, 674, 678, 678, 728, 728, 767, 767, 952, 952, 961, 961, 1204, 1204, 1224, 1224, 1315, 1315, 1418, 1418], "q = (1/2, 1/2, 1/2)": [75, 75, 76, 76, 86, 86, 90, 90, 98, 98, 105, 105, 128, 128, 128, 128, 145, 145, 150, 150, 204, 204, 212, 212, 214, 214, 225, 225, 228, 228, 240, 240, 252, 252, 259, 259, 284, 284, 287, 287, 302, 302, 305, 305, 316, 316, 320, 320, 338, 338, 344, 344, 356, 356, 374, 374, 376, 376, 383, 383, 393, 393, 406, 406, 442, 442, 459, 459, 463, 463, 610, 610, 629, 629, 629, 629, 642, 642, 647, 647, 655, 655, 669, 669, 681, 681, 754, 754, 756, 756, 952, 952, 955, 955, 1208, 1208, 1220, 1220, 1355, 1355, 1357, 1357], "q = (1/2, 1/2, 0)": [75, 75, 77, 77, 82, 82, 92, 92, 104, 104, 108, 108, 121, 121, 129, 129, 146, 146, 147, 147, 198, 198, 209, 209, 221, 221, 224, 224, 234, 234, 239, 239, 253, 253, 260, 260, 279, 279, 288, 288, 304, 304, 305, 305, 312, 312, 317, 317, 343, 343, 345, 345, 354, 354, 366, 366, 382, 382, 385, 385, 392, 392, 405, 405, 446, 446, 450, 450, 468, 468, 609, 609, 626, 626, 632, 632, 642, 642, 647, 647, 656, 656, 669, 669, 681, 681, 753, 753, 758, 758, 952, 952, 955, 955, 1204, 1204, 1223, 1223, 1355, 1355, 1357, 1357]}, "dispersion_cm-1": {"(ζ, 0, 0)": {"ζ = 0": [0, 0, 0, 52, 65, 67, 70, 101, 102, 103, 105, 105, 114, 115, 124, 129, 132, 135, "…", 1245, 1275, 1343, 1345, 1350, 1350], "ζ = 1/2*": [56, 62, 73, 83, 92, 92, 93, 95, 97, 102, 103, 109, 117, 129, 137, "…", 1225, 1331, 1332, 1374, 1375], "ζ = 1": [52, 71, 74, 78, 81, 82, 95, 100, 101, 110, 112, 113, 114, 120, 132, "…", 1221, 1226, 1315, 1315, 1415, 1421]}, "(0, ζ, 0)": {"ζ = 0": [0, 0, 0, 52, 65, 67, 70, 102, 103, 105, 105, 110, 114, 115, 120, 129, 132, 142, "…", 1275, 1343, 1345, 1350, 1405], "ζ = 1/2*": [31, 63, 63, 75, 76, 87, 87, 92, 94, 99, 100, 113, 119, 120, 122, "…", 1247, 1330, 1332, 1389, 1414], "ζ = 1": [52, 71, 74, 78, 81, 82, 95, 100, 101, 110, 112, 113, 114, 120, 132, "…", 1221, 1226, 1315, 1315, 1415, 1421]}, "(0, 0, ζ)": {"ζ = 0": [0, 0, 0, 52, 65, 67, 71, 101, 102, 103, 105, 105, 110, 114, 115, 129, 132, 135, "…", 1275, 1285, 1345, 1345, 1350, 1350], "ζ = 1/4*": [12, 27, 42, 43, 65, 69, 70, 101, 103, 105, 105, 105, 110, 113, 118, "…", 1277, 1284, 1345, 1345, 1350, 1350], "ζ = 1/2": [27, 27, 50, 50, 72, 72, 82, 82, 104, 104, 106, 106, 110, 110, 114, 114, 126, 126, 135, 135, 152, 152, 175, 175, 199, 199, 219, 219, 224, 224, "…", 960, 960, 1236, 1236, 1281, 1281, 1345, 1345, 1350, 1350]}}, "density_of_states": {"bin_width_cm-1": 100, "percent_of_modes": [9, 14, 18, 20, 8, 0, 15, 4, 0, 4, 0, 0, 4, 3, 0]}, "mean_frequency_cm-1": 446, "mean_frequency_by_element_cm-1": {"Ba": 110, "Mg": 296, "B": 909, "Te": 256, "O": 469}, "debye_temperature_of_the_mean_frequency_K": 855, "widest_gap_cm-1": 230, "branch_groups": [{"branches": 70, "range_cm-1": [0, 522], "kinetic_energy_percent": {"O": 55, "Ba": 17, "Mg": 17}}, {"branches": 2, "range_cm-1": [595, 612], "kinetic_energy_percent": {"O": 98}}, {"branches": 14, "range_cm-1": [624, 695], "kinetic_energy_percent": {"O": 90}}, {"branches": 4, "range_cm-1": [728, 767], "kinetic_energy_percent": {"B": 75, "O": 24}}, {"branches": 4, "range_cm-1": [943, 962], "kinetic_energy_percent": {"O": 97}}, {"branches": 4, "range_cm-1": [1192, 1285], "kinetic_energy_percent": {"B": 71, "O": 28}}, {"branches": 4, "range_cm-1": [1315, 1421], "kinetic_energy_percent": {"B": 72, "O": 28}}], "zero_point_energy_meV_per_atom": 82.9, "vibrational_free_energy_meV_per_atom": {"50 K": 83, "100 K": 81, "200 K": 73, "298 K": 57, "600 K": -23, "1000 K": -181}, "vibrational_entropy_J_per_K_mol_atoms": {"50 K": 1.3, "100 K": 4.6, "200 K": 11.8, "298 K": 18.0, "600 K": 32.0, "1000 K": 43.7}, "isochoric_heat_capacity_J_per_K_mol_atoms": {"50 K": 2.8, "100 K": 7.2, "200 K": 13.7, "298 K": 17.4, "600 K": 22.0, "1000 K": 23.7}, "isochoric_specific_heat_at_298_K_J_per_g_K": 0.467, "mean_on_site_force_constant_N_per_m": {"Ba": 119, "Mg": 141, "B": 630, "Te": 748, "O": 278}, "rms_displacement_along_one_axis_at_298_K_Å": {"Ba": 0.082, "Mg": 0.082, "B": 0.073, "Te": 0.062, "O": 0.092}, "rms_displacement_along_one_axis_at_0_K_Å": {"Ba": 0.036, "Mg": 0.052, "B": 0.051, "Te": 0.029, "O": 0.058}, "rms_displacement_by_axis_at_298_K_Å": {"Ba": {"a": 0.09, "b": 0.085, "c": 0.071}, "Mg": {"a": 0.084, "b": 0.071, "c": 0.091}, "B": {"a": 0.085, "b": 0.066, "c": 0.068}, "Te": {"a": 0.069, "b": 0.059, "c": 0.058}, "O": {"a": 0.11, "b": 0.088, "c": 0.075}}}, "structure": {"cell": {"a": 6.184, "b": 10.406, "c": 12.959}, "sites": [["Ba", "8f", 0, 0.1628, 0.435], ["Mg", "8e", 0.25, 0.4138, 0.25], ["B", "8f", 0, 0.1611, 0.1976], ["Te", "4a", 0, 0, 0], ["O", "8f", 0, 0.0495, 0.2525], ["O", "8f", 0, 0.1582, 0.0891], ["O", "8f", 0, 0.2209, 0.7427], ["O", "16g", 0.2203, 0.079, 0.9185]], "relaxed_in": "r²SCAN", "starting_structure": "a calculated one from the Open Quantum Materials Database"}, "ground_state": {"method": "r²SCAN", "program": "dft", "energy_above_hull_meV_per_atom": 0, "magnetic_order": "none"}, "notes_on_the_results": {"notes": ["The zone's boundary is listed only where a wave doubles the cell. The softest mode there has 43% of its kinetic energy on Ba, 30% on O and 17% on Te, and moves the atoms mostly along a. O moves furthest."]}, "run_times": {"this_property": ["r²SCAN single point (34 atoms, 32 k-points): 25 s on 4 vCPUs (AMD EPYC).", "r²SCAN single point, 136 runs: from 8 s (34 atoms, 32 k-points) to 37 s (68 atoms, 16 k-points) on 16 vCPUs, summing to 43 min.", "r²SCAN DFPT permittivity and Born charges with their ground state (34 atoms, 24 k-points, further k-points of its own for the field's response): 20 s on 16 vCPUs (AMD EPYC).", "phonopy, phonon spectrum and thermal properties from given force constants (34 atoms): 7 s on 4 vCPUs (AMD EPYC).", "phonopy, phonon density of states from given force constants (34 atoms): 3 s on 4 vCPUs (AMD EPYC).", "phonopy, phonon dispersion from given force constants (34 atoms): 2 s on 4 vCPUs (AMD EPYC).", "Together these used 12 vCPU-hours."]}}